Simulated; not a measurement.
{"formula": "Cu5V2O10", "space_group": "P2_1/c", "property": "magnetic ground state among collinear orders", "method": {"name": "r²SCAN", "program": "dft", "known_error": "On insulators without a U in our tests, it told rightly whether a magnet has a net moment or is an antiferromagnet in 124 of 135, missed measured ordered moments by 0.4 μB on average, and gave an order to 9 of 22 that really have none. Its competing phases and elements may have used one too. Put on one zero, their energies agreed within 0.13 meV per atom in nine of ten, but about one magnetic run in fifty ended in another state."}, "notes": ["The moments are spins alone, and a site's is that within a sphere whose radius is about 0.4 of its atom's shortest bond.", "A label such as Cu1 counts that element's sites, in the structure's order."], "caution": "Some of these results are doubtful; see the notes after them.", "values": {"magnetic_order": "ferrimagnetic", "kind_of_order_is_decided_in_this_method": true, "net_moment_μB_per_formula_unit": 1.0, "magnetisation_T": 0.059, "site_moments_μB": {"Cu1": -0.58, "Cu2": 0.61, "Cu3": 0.61, "Cu4": -0.62, "Cu5": 0.65, "O1": -0.18, "O2": 0.06, "O3": 0.22, "O6": 0.07, "O8": 0.09, "O9": 0.04, "O10": -0.04}, "list_of_orders": [{"order": "the ground state's order (spins opposed in none of the Cu3–Cu5 pairs at 2.88 Å, all of the Cu2–Cu4 pairs at 2.90 Å, none of the Cu1–Cu1 pairs at 2.93 Å, all of the Cu4–Cu5 pairs at 2.99 Å, all of the Cu3–Cu4 pairs at 3.08 Å, all of the Cu1–Cu3 pairs at 3.48 Å, all of the Cu1–Cu2 pairs at 3.78 Å and none of the Cu5–Cu5 pairs at 4.11 Å)", "energy_meV_per_magnetic_atom": -15.4}, {"order": "spins opposed in none of the Cu3–Cu5 pairs at 2.88 Å, none of the Cu2–Cu4 pairs at 2.90 Å, all of the Cu1–Cu1 pairs at 2.93 Å, none of the Cu4–Cu5 pairs at 2.99 Å, all of the Cu3–Cu4 pairs at 3.08 Å, all of the Cu1–Cu3 pairs at 3.48 Å, all of the Cu1–Cu2 pairs at 3.78 Å and none of the Cu5–Cu5 pairs at 4.11 Å", "energy_meV_per_magnetic_atom": -14.3}, {"order": "spins opposed in none of the Cu3–Cu5 pairs at 2.88 Å, all of the Cu2–Cu4 pairs at 2.90 Å, none of the Cu1–Cu1 pairs at 2.93 Å, all of the Cu4–Cu5 pairs at 2.99 Å, none of the Cu3–Cu4 pairs at 3.08 Å, all of the Cu1–Cu3 pairs at 3.48 Å, all of the Cu1–Cu2 pairs at 3.78 Å and all of the Cu5–Cu5 pairs at 4.11 Å", "energy_meV_per_magnetic_atom": -13.1}, {"order": "parallel spins", "energy_meV_per_magnetic_atom": 0}]}, "structure": {"cell": {"a": 8.376, "b": 6.183, "c": 16.195, "beta": 108.29}, "sites": [["Cu", "4e", 0.0245, 0.0704, 0.0875], ["Cu", "4e", 0.0609, 0.576, 0.1033], ["Cu", "4e", 0.159, 0.1333, 0.7812], ["Cu", "4e", 0.2696, 0.2339, 0.9806], ["Cu", "4e", 0.3688, 0.1991, 0.6727], ["V", "4e", 0.2164, 0.669, 0.8309], ["V", "4e", 0.4358, 0.6865, 0.6066], ["O", "4e", 0.0382, 0.1926, 0.9743], ["O", "4e", 0.0737, 0.6544, 0.7277], ["O", "4e", 0.1317, 0.1991, 0.6604], ["O", "4e", 0.1716, 0.0465, 0.3919], ["O", "4e", 0.1878, 0.5797, 0.3744], ["O", "4e", 0.2928, 0.6198, 0.1133], ["O", "4e", 0.3328, 0.0649, 0.0855], ["O", "4e", 0.3962, 0.1594, 0.7978], ["O", "4e", 0.4055, 0.6502, 0.8199], ["O", "4e", 0.4901, 0.2473, 0.4739]], "relaxed_in": "r²SCAN", "starting_structure": "a measured one from the Crystallography Open Database"}, "ground_state": {"method": "r²SCAN", "program": "dft", "energy_above_hull_meV_per_atom": 14}, "notes_on_the_results": {"notes": ["By their coarse meshes of k-points, the list's energies can be several meV off.", "Spins are parallel out to 2.88 Å, and opposed in all of the Cu2–Cu4 pairs at 2.92 Å and in all of the Cu4–Cu5 pairs at 2.99 Å.", "This is the lowest state found from 77 collinear starts. The list's distances and energies, per Cu, are from rougher runs with fewer k-points, on the structure relaxed from parallel spins. With the two compared states relaxed and with the full k-points, this state lies 18.6 meV per Cu below parallel spins. The list leaves out further states, from −12.7 up.", "Without a U, the gap in r²SCAN of a compound with moments on an open d shell can be several times too narrow."]}}